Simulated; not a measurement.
{"formula": "CdCr2S4", "space_group": "Fd-3m", "property": "the band gap in the modified Becke–Johnson potential, a semilocal stand-in for a hybrid", "method": {"name": "the mBJ potential, starting from the crystal as relaxed in r²SCAN", "program": "VASP 6.6.1", "run_in": "mBJ", "in_general": "Tran and Blaha's potential (2009) is made for gaps. It is self-consistent on the ground state's structure and magnetic order, without spin–orbit coupling. In our tests against measured gaps, it erred by 0.2 eV without bias for 29 common s–p semiconductors, where r²SCAN was 0.55 too low. mBJ averaged 0.7 too low for wide-gap insulators, 0.4 for empty d shells and 1.3 for copper(I). Open d shells can be far off. VASP gives the potential and its levels, and our own scripts find the band edges.", "caveats": ["The authors of mBJ fitted its two parameters to the measured band gaps of 23 solids, and this crystal may have been among them."]}, "structure": {"origin_choice": 2, "cell": {"a": 10.284}, "sites": [["Cd", "8a", 0.125, 0.125, 0.125], ["Cr", "16d", 0.5, 0.5, 0.5], ["S", "32e", 0.2652, 0.2652, 0.2652]], "relaxed_in": "r²SCAN", "starting_structure": "a measured one from the Crystallography Open Database"}, "values": {"band_gap_in_mBJ_in_eV": 1.66, "excess_of_the_least_direct_gap_over_the_band_gap_in_mBJ_in_eV": 0.04}, "notes_on_the_results": {"notes": ["Band gap in mBJ, by VASP, on the structure and in the magnetic order that r²SCAN gave: 1.66 eV, from the top of the valence bands at a point near k = (0.33, 0.11, 0) in the majority spin to the bottom of the conduction bands at Γ in the other. At their nearest, the two edges' k-points lie 0.21 Å⁻¹ apart. The least direct gap within one spin is 1.70 eV, at Γ. Here k is in the reciprocal axes of the conventional cell.", "The potential's strength c, which follows from the cell's mean of |∇ρ|/ρ, is 1.27. Becke and Johnson's own potential has c = 1.", "Band gap in r²SCAN itself, by our DFT code in the ground state: 1.31 eV, from the top of the valence bands at a point near k = (0.33, 0.33, 0) in the majority spin to the bottom of the conduction bands at Γ in the other.", "Moments within atomic spheres in mBJ: Cr 2.64 μB (r²SCAN has 2.81)."]}, "run_times": {"this_calculation": ["VASP, mBJ ground state and band-edge search, including its r²SCAN start (14 atoms, 4×4×4 k-mesh, spin-polarised): 16 min on 16 vCPUs (AMD EPYC)."]}}